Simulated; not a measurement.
{"property": "core-level binding energies and their shifts (XPS)", "surface": "hydroxylated hexagonal La₂O₃(0001), with 10.0 OH per nm²", "species": "Hhfac (hexafluoroacetylacetone (enol)), adsorbed whole. 1 of its C is bonded to 1 O of the surface; 1 of its O is bonded to 1 La of the surface. It accepts 2 hydrogen bonds. Within the adsorbate 1 O–H bond opened and 1 O–H bond formed. Within the slab 1 O–H bond opened and 1 O–H bond formed.", "structure_from": "r²SCAN+rVV10 in our DFT code relaxed it, after a search with a learned potential. It's the lowest structure found in which the adsorbate stays whole, and its reactions, which may lead lower, weren't searched for. In that functional it lies at -2.03 eV from the clean slab and the free adsorbate.", "series": ["Core levels after adsorption of Hhfac on hydroxylated crystalline oxides, changing the oxide"], "slab": "The slab was cut from the bulk crystal, with 2 layers of five planes, of which the lowest is held. Water was split on it, at places that were sought with the learned potential PET-MAD and ranked in r²SCAN+rVV10. Its top layer is an oxyhydroxide, with one OH in twelve buried. Its back is bare and relaxed. Here its cell has 62 O, 36 La, 14 H, 5 C and 6 F in all, on 1.20 nm², which makes 0.83 of the added species per nm². The ending has many forms. This is the lowest that a search found in this cell, and an adsorbate may bring about a lower one. The clean face is metastable, as a rearranged form of a slab of 108 atoms lies about 0.2 eV lower in r²SCAN+rVV10.", "definition": "A binding energy is the energy that takes one electron out of that atom's core shell, with the other electrons relaxed and the nuclei held, as in the main line of an X-ray photoelectron spectrum (XPS). It counts from the clean face's vacuum level, with the substrate's own lines held where they are on the clean face, as spectra are aligned in practice. A measured spectrum counts from the sample's Fermi level, and so lies several eV lower, so it's the distances between the lines here, the substrate's included, that compare with one. A shift is this line less the other, so that a positive one is a higher binding energy. Its initial-state part is the change in the depth of the shell's Kohn–Sham level without a hole, and its final-state part is the rest, which is negative where the hole is better screened. Satellites, multiplets and vibrations are left out.", "method": "Plane-wave PAW DFT in VASP 6.6.1, in r²SCAN, HSE06 and PBEsol, all on that one structure, with a cutoff of 450 eV, real-space projectors, Gaussian smearing of 0.05 eV, the Γ point, and the Coulomb kernel cut off across the vacuum. The PAW files are O, La, H, C and F. Each energy is the difference of two self-consistent total energies, with and without the hole (ΔSCF). The hole is spherical and has no spin, and the rest of the core is frozen. The runs have no spin. The electron leaves the slab. Our own classical correction turns the thin slab, with a hole in every cell, into a thick solid with one hole. It treats the hole as a charge in a layered dielectric (after Komsa and Pasquarello, Phys. Rev. Lett. 110, 095505, 2013), whose permittivity is the slab's own answer to a field in r²SCAN. With a hole the bands' fillings are held, with few or no empty bands, so VASP's warnings of too few bands and of their order are expected. The energy is minimised until a step gains under 3 meV, or for at most 16 steps (twice, if those still gain over 30), in PBEsol from the ground state's orbitals, and then in each other functional from the last one's. That aims at the state which grows out of the ground state, though where the hole pulls an empty level down, electrons can drift into it. Charges are Bader's, from critic2, and count the hole's own. They're only a rough guide to a shift, since a hole makes its atom's basin swell, and the border between two atoms of one element moves easily. So a species' gain of Bader electrons overstates what the hole draws from the slab, most of all where its atom is bonded to the surface. A bond here is a distance within about 0.4 Å of the sum of two covalent radii.", "scale": "The calculation gives only differences, so each functional is made to match one measured line of each element, which no shift depends on: O 1s at 539.9 eV in H2O gas (as given by Ozaki et al., 2016); C 1s at 290.84 eV in CH4 gas (as given by Wang and Chong, 2025); F 1s at 694.31 eV in HF gas (as given by Beach, 1985).", "known_errors": "Our lab check was on OH, water and small molecules on oxides, half of them on TiO₂. r²SCAN missed 14 measured shifts between two lines of one element in one sample by 0.30 eV on average, or 11% of their mean size (HSE06 by 0.31 eV and PBEsol by 0.29 eV), and by 1.1 at most, and had the right sign in 14 of the 14 of 0.2 eV or more. It missed 4 distances between lines of unlike elements by 0.34 eV on average, or 0.16% (HSE06 by 0.26 eV and PBEsol by 0.53 eV), and by 0.5 at most. That met our own marks. It had no case like this one, with such a species on this sort of substrate, so these values' errors may be larger. On the molecules by which we chose the PAW files, r²SCAN's shifts differed on average from those of all-electron PySCF, whose whole core relaxes, by 0.03 eV for O (2%; 8 molecules; 0.05 eV in the final-state part alone), 0.05 eV for C (1%; 10 molecules; 0.03 eV in the final-state part alone) and 0.03 eV for F (3%; 8 molecules; 0.01 eV in the final-state part alone). In tests on a few insulators and semiconductors, a line moved by 0.03 eV on average and 0.16 at most with the holes twice as far apart, at the same coverage (21 holes, in PBEsol); by 0.03 eV on average and 0.10 at most with a thicker slab (9 holes, in PBEsol); by 0.01 eV on average and 0.08 at most with a finer k-mesh (15 holes, in PBEsol); by 0.03 eV on average and 0.13 at most with a cutoff of 600 eV and exact projectors (9 holes, in r²SCAN). Between our thin slabs of one compound, the distance of the substrate's own lines from each other varies by up to about 0.4 eV (0.7 in SrTiO₃). No shift of a surface species from a free molecule was checked against measurements, and such a one also has the error of the face's vacuum level. The lines are for this coverage, and include the field of the species in the other cells. In three PBEsol tests outside metals, a quarter of the coverage moved a line by 0.14 to 0.37 eV, or 14 to 27% of the species' change to the vacuum level. A line also depends on its structure: bonds 0.02 Å shorter moved one molecule's Hf 4f by 0.22 eV.", "not_calculated": "La's line, which charge transfer splits in two.", "substrate": {"about": "Its own lines are of a hole on one atom near the clean slab's middle, which is only 6 Å under its outermost atoms, moved by their initial-state shifts to the mean of that element's atoms there.", "doubt": "The energy of the hole in O was slow to settle, so such a line, and the shifts from it, are less sure.", "binding_energy_eV": {"O 1s": {"r²SCAN": 532.08, "HSE06": 532.0, "PBEsol": 532.34}}, "standard_deviation_of_those_atoms'_levels_in_r²SCAN_eV": {"O": 0.11}, "electronic_permittivity_in_the_slab's_middle_in_r²SCAN": 4.2, "change_of_the_vacuum_level_from_the_clean_face's_in_r²SCAN_eV": 1.36}, "lines": [{"line": "O 1s", "atom": "O1", "which_is": "O in Hhfac, bonded to H and C, and to La of the surface", "atoms_like_it_with_itself": 1, "bond_lengths_ang": {"H": [1.0], "C": [1.43], "surface La": [2.83]}, "hydrogen_bonds": ["donated to O, 1.66 Å from the H"], "height_over_the_clean_face's_outermost_heavy_atom_ang": 1.0, "doubt": "Its energy was slow to settle, as La₂O₃'s is without a hole too, and so is a little less sure.", "binding_energy_eV": {"r²SCAN": 536.23, "HSE06": 536.24, "PBEsol": 536.19}, "shifts": [{"from": "the substrate's own line", "eV": {"r²SCAN": 4.14, "HSE06": 4.24, "PBEsol": 3.86}, "initial-state_part_in_r²SCAN_eV": 2.39, "final-state_part_in_r²SCAN_eV": 1.75}, {"from": "free Hhfac's O bonded to H and C", "eV": {"r²SCAN": -4.21, "HSE06": -4.17, "PBEsol": -4.2}, "initial-state_part_in_r²SCAN_eV": -3.02, "final-state_part_in_r²SCAN_eV": -1.19}], "in_r²SCAN": {"bader_charge_without_and_with_the_hole_e": [-1.25, -0.75], "species'_gain_of_bader_electrons_with_the_hole": 0.21, "correction_for_the_hole's_images_already_included_eV": 3.24}}, {"line": "C 1s", "atom": "C2", "which_is": "C in Hhfac, bonded to O and 2 C, and to O of the surface", "atoms_like_it_with_itself": 1, "bond_lengths_ang": {"O": [1.43], "C": [1.51, 1.55], "surface O": [1.38]}, "height_over_the_clean_face's_outermost_heavy_atom_ang": 1.2, "doubt": "Its energy was slow to settle, as La₂O₃'s is without a hole too, and so is a little less sure.", "binding_energy_eV": {"r²SCAN": 292.02, "HSE06": 292.18, "PBEsol": 291.94}, "shifts": [{"from": "free Hhfac's C bonded to O and 2 C (the one at 294.33 eV in r²SCAN, 1.31, 1.36 and 1.52 Å from its heavy neighbours)", "eV": {"r²SCAN": -2.31, "HSE06": -2.3, "PBEsol": -2.32}, "initial-state_part_in_r²SCAN_eV": -1.41, "final-state_part_in_r²SCAN_eV": -0.9}], "in_r²SCAN": {"bader_charge_without_and_with_the_hole_e": [1.18, 0.02], "species'_gain_of_bader_electrons_with_the_hole": 0.65, "correction_for_the_hole's_images_already_included_eV": 3.29}}, {"line": "F 1s", "atom": "F3", "which_is": "F in Hhfac, bonded to C", "atoms_like_it_with_itself": 6, "bond_lengths_ang": {"C": [1.33]}, "height_over_the_clean_face's_outermost_heavy_atom_ang": 3.3, "doubt": "Its energy was slow to settle, as La₂O₃'s is without a hole too, and so is a little less sure.", "binding_energy_eV": {"r²SCAN": 692.04, "HSE06": 692.07, "PBEsol": 691.98}, "shifts": [{"from": "free Hhfac's F bonded to C (the mean of 6 such atoms, at 694.49 eV in r²SCAN, which lie from 694.41 to 694.63)", "eV": {"r²SCAN": -2.44, "HSE06": -2.46, "PBEsol": -2.46}, "initial-state_part_in_r²SCAN_eV": -1.57, "final-state_part_in_r²SCAN_eV": -0.87}], "in_r²SCAN": {"bader_charge_without_and_with_the_hole_e": [-0.66, 0.07], "species'_gain_of_bader_electrons_with_the_hole": 0.11, "range_of_the_like_atoms'_initial-state_shifts_from_this_one_eV": [-0.13, 0.2], "correction_for_the_hole's_images_already_included_eV": 3.55}}, {"line": "O 1s", "atom": "O4", "which_is": "O in Hhfac, bonded to C", "atoms_like_it_with_itself": 1, "bond_lengths_ang": {"C": [1.3]}, "hydrogen_bonds": ["accepted from O, 1.79 Å from the H", "accepted from O, 1.97 Å from the H", "accepted from O, 1.66 Å from the H"], "height_over_the_clean_face's_outermost_heavy_atom_ang": 1.6, "doubt": "Its energy was slow to settle, as La₂O₃'s is without a hole too, and so is a little less sure.", "binding_energy_eV": {"r²SCAN": 534.68, "HSE06": 534.59, "PBEsol": 534.78}, "shifts": [{"from": "the substrate's own line", "eV": {"r²SCAN": 2.6, "HSE06": 2.59, "PBEsol": 2.44}, "initial-state_part_in_r²SCAN_eV": 1.3, "final-state_part_in_r²SCAN_eV": 1.3}, {"from": "free Hhfac's O bonded to C", "eV": {"r²SCAN": -4.22, "HSE06": -4.32, "PBEsol": -4.17}, "initial-state_part_in_r²SCAN_eV": -3.11, "final-state_part_in_r²SCAN_eV": -1.11}], "in_r²SCAN": {"bader_charge_without_and_with_the_hole_e": [-1.25, -0.72], "species'_gain_of_bader_electrons_with_the_hole": 0.17, "correction_for_the_hole's_images_already_included_eV": 3.31}}, {"line": "C 1s", "atom": "C5", "which_is": "C in Hhfac, bonded to O and 2 C", "atoms_like_it_with_itself": 1, "bond_lengths_ang": {"O": [1.3], "C": [1.36, 1.52]}, "height_over_the_clean_face's_outermost_heavy_atom_ang": 1.9, "doubt": "Its energy was slow to settle, as La₂O₃'s is without a hole too, and so is a little less sure.", "binding_energy_eV": {"r²SCAN": 290.33, "HSE06": 290.48, "PBEsol": 290.28}, "shifts": [{"from": "free Hhfac's C bonded to O and 2 C (the one at 294.47 eV in r²SCAN, 1.23, 1.43 and 1.54 Å from its heavy neighbours)", "eV": {"r²SCAN": -4.14, "HSE06": -4.25, "PBEsol": -4.08}, "initial-state_part_in_r²SCAN_eV": -2.95, "final-state_part_in_r²SCAN_eV": -1.19}], "in_r²SCAN": {"bader_charge_without_and_with_the_hole_e": [0.65, -0.44], "species'_gain_of_bader_electrons_with_the_hole": 0.19, "correction_for_the_hole's_images_already_included_eV": 3.34}}, {"line": "C 1s", "atom": "C6", "which_is": "C in Hhfac, bonded to 3 F and C", "atoms_like_it_with_itself": 2, "bond_lengths_ang": {"F": [1.33, 1.35, 1.37], "C": [1.55]}, "height_over_the_clean_face's_outermost_heavy_atom_ang": 2.2, "doubt": "Its energy was slow to settle, as La₂O₃'s is without a hole too, and so is a little less sure.", "binding_energy_eV": {"r²SCAN": 295.7, "HSE06": 295.98, "PBEsol": 295.52}, "shifts": [{"from": "free Hhfac's C bonded to 3 F and C (the one at 299.11 eV in r²SCAN, 1.34, 1.34, 1.34 and 1.52 Å from its heavy neighbours)", "eV": {"r²SCAN": -3.41, "HSE06": -3.39, "PBEsol": -3.37}, "initial-state_part_in_r²SCAN_eV": -2.19, "final-state_part_in_r²SCAN_eV": -1.22}], "in_r²SCAN": {"bader_charge_without_and_with_the_hole_e": [1.78, 0.9], "species'_gain_of_bader_electrons_with_the_hole": 0.18, "range_of_the_like_atoms'_initial-state_shifts_from_this_one_eV": [0.0, 0.28], "correction_for_the_hole's_images_already_included_eV": 3.41}}, {"line": "C 1s", "atom": "C7", "which_is": "C in Hhfac, bonded to H and 2 C", "atoms_like_it_with_itself": 1, "bond_lengths_ang": {"H": [1.08], "C": [1.36, 1.51]}, "height_over_the_clean_face's_outermost_heavy_atom_ang": 1.8, "doubt": "Its energy was slow to settle, as La₂O₃'s is without a hole too, and so is a little less sure.", "binding_energy_eV": {"r²SCAN": 287.82, "HSE06": 287.86, "PBEsol": 287.87}, "shifts": [{"from": "free Hhfac's C bonded to H and 2 C", "eV": {"r²SCAN": -3.97, "HSE06": -3.97, "PBEsol": -3.93}, "initial-state_part_in_r²SCAN_eV": -2.61, "final-state_part_in_r²SCAN_eV": -1.36}], "in_r²SCAN": {"bader_charge_without_and_with_the_hole_e": [0.03, -1.2], "species'_gain_of_bader_electrons_with_the_hole": 0.17, "correction_for_the_hole's_images_already_included_eV": 3.34}}, {"line": "O 1s", "atom": "O8", "which_is": "surface O bonded to 2 La, and to C of the species", "atoms_like_it_with_itself": 1, "bond_lengths_ang": {"La": [2.59, 2.64], "species C": [1.38]}, "hydrogen_bonds": ["accepted from O, 1.66 Å from the H"], "height_over_the_clean_face's_outermost_heavy_atom_ang": 0.0, "doubt": "Its energy was slow to settle, as La₂O₃'s is without a hole too, and so is a little less sure.", "binding_energy_eV": {"r²SCAN": 534.54, "HSE06": 534.51, "PBEsol": 534.62}, "shifts": [{"from": "the substrate's own line", "eV": {"r²SCAN": 2.46, "HSE06": 2.51, "PBEsol": 2.28}, "initial-state_part_in_r²SCAN_eV": 1.4, "final-state_part_in_r²SCAN_eV": 1.06}], "in_r²SCAN": {"bader_charge_without_and_with_the_hole_e": [-1.28, -0.76], "correction_for_the_hole's_images_already_included_eV": 3.15}}, {"line": "O 1s", "atom": "O9", "which_is": "surface O bonded to 2 H and 2 La", "atoms_like_it_with_itself": 1, "bond_lengths_ang": {"H": [0.97, 1.0], "La": [2.57, 3.05]}, "hydrogen_bonds": ["donated to O, 1.66 Å from the H", "donated to O, 2.02 Å from the H"], "height_over_the_clean_face's_outermost_heavy_atom_ang": 0.3, "doubt": "Its energy was slow to settle, as La₂O₃'s is without a hole too, and so is a little less sure.", "binding_energy_eV": {"r²SCAN": 536.57, "HSE06": 536.58, "PBEsol": 536.42}, "shifts": [{"from": "the substrate's own line", "eV": {"r²SCAN": 4.49, "HSE06": 4.58, "PBEsol": 4.08}, "initial-state_part_in_r²SCAN_eV": 2.53, "final-state_part_in_r²SCAN_eV": 1.96}], "in_r²SCAN": {"bader_charge_without_and_with_the_hole_e": [-1.36, -0.88], "correction_for_the_hole's_images_already_included_eV": 3.09}}], "agreement_of_the_functionals": {"shifts_whose_sign_they_agree_on": 11, "shifts_whose_sign_they_disagree_on": 0, "their_mean_span": "0.16 eV, or 5% of the shifts' mean size"}, "clean_face's_top_atoms'_binding_energies_in_r²SCAN_eV": ["O bonded to H and 2 La, 0.0 Å deep: 534.17", "O bonded to H and 3 La, 0.3 Å deep: 534.66", "O bonded to 4 La, 2.4 Å deep: 532.16", "O bonded to 6 La, 3.3 Å deep: 531.82", "O bonded to 5 La, 3.2 Å deep: 531.90"], "structure": {"about": "In Å, with z along the outward normal. The atoms with lines are numbered, and the rest of the species and the slab's nearest atoms follow.", "cell_ang": [[11.786, 0.0, 0.0], [-5.893, 10.207, 0.0], [0.0, 0.0, 25.0]], "atoms": ["O1 0.00 0.00 0.00", "C2 -1.25 -0.67 0.20", "F3 -3.09 3.25 2.29", "O4 -1.08 2.28 0.56", "C5 -2.13 1.59 0.87", "C6 -0.94 -1.82 1.19", "C7 -2.29 0.25 0.79", "O8 -1.68 -1.27 -0.97", "O9 -4.26 -1.71 -0.75", "C -3.32 2.45 1.25", "F -4.45 1.76 1.50", "F -3.63 3.28 0.19", "F -2.05 -2.53 1.47", "F -0.06 -2.70 0.64", "F -0.42 -1.41 2.34", "H -3.21 -0.21 1.12", "H -0.15 0.93 0.33", "H -4.58 -0.79 -0.72", "H -3.26 -1.65 -0.65", "H -1.34 1.75 -1.13", "H 0.58 2.73 -0.42", "H 1.21 -1.76 -0.92", "H -4.73 1.29 -0.78", "H 1.12 -4.56 -0.39", "H -2.92 -4.08 -0.32", "La -4.94 -3.19 -2.73", "La -2.88 -0.14 -2.96", "La -0.80 -3.22 -2.52", "O 1.04 2.73 -1.27", "H -6.92 -2.25 -0.87", "O -1.41 1.57 -2.09", "La 0.82 0.51 -2.66", "O -4.68 0.98 -1.69", "O 1.30 -1.78 -1.88", "O -7.04 -1.81 -1.72", "O 1.05 -4.59 -1.35", "O -2.86 -4.28 -1.26", "H -0.96 -7.81 -0.22", "O -2.82 -2.49 -3.51", "La 0.82 -6.68 -2.60", "H -6.71 -4.75 -0.39"]}, "run_times": ["the ground state of a slab in VASP, in PBEsol and then r²SCAN and then HSE06, with its answer to a field (123 atoms): 5,448 s on 16 vCPUs (AMD EPYC).", "a core hole of a slab in VASP, in PBEsol and then r²SCAN and then HSE06, 9 runs (123 atoms): 1,766 to 3,925 s each on 16 vCPUs (AMD EPYC, Intel Xeon)."]}